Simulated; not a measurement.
{"formula": "UTe2Cl", "space_group": "Cmcm", "property": "band gap", "method": {"name": "HSE06, without phonons or spin–orbit coupling", "program": "dft", "known_error": "We have no test on such magnets, and in our tests on four magnetic dioxides of actinides HSE06 missed the measured gap by 0.3 eV on average."}, "notes": ["Whether the gap is direct is judged in the zone of the magnetic cell, which is twice as large as the crystal's primitive cell and folds its bands.", "HSE06 with spin–orbit coupling isn't set up here for magnets.", "Spin–orbit coupling, which is left out, splits a partly filled f shell, and may change this gap markedly.", "The remaining notes are on the crystal's structure and ground state.", "A partly filled 5f shell has several states in r²SCAN, and a calculation can end in one that is up to 0.1 eV per atom above the lowest, with another gap and another ranking of the magnetic orders. In our tests, r²SCAN's volumes for metals with moments on uranium ran from 4% too small to 7% too large.", "DFT can miss strong correlation in the 5f bands of uranium, so the real states at the Fermi level may be quite different.", "r²SCAN+rVV10 can give a metal moments that are too large, or that the real one lacks, and can choose the wrong order."], "caution": "The crystal's structure or ground state is in some doubt; see the notes after the results.", "values": {"band_gap_eV": 0.08, "gap_type": "direct", "least_direct_gap_eV": 0.08, "band_gap_with_spin_orbit_eV": null}, "structure": {"cell": {"a": 4.38, "b": 10.76, "c": 9.981}, "sites": [["U", "4c", 0, 0.2245, 0.25], ["Te", "8f", 0, 0.3746, 0.5365], ["Cl", "4c", 0, 0.8995, 0.25]], "relaxed_in": "r²SCAN+rVV10", "starting_structure": "a calculated one from the Alexandria database"}, "ground_state": {"method": "r²SCAN+rVV10", "program": "dft", "energy_above_hull_meV_per_atom": 140, "band_gap_eV": 0.0, "band_gap_with_spin_orbit_eV": 0.0, "magnetic_order": "antiferromagnetic"}, "notes_on_the_results": {"notes": ["The remaining notes are on the crystal's structure and ground state.", "The crystal's relaxation moved far from the starting structure.", "The crystal's relaxation began in space group P2_1/m with 8 atoms in the primitive cell, and ended within 0.03 Å of the higher symmetry of space group Cmcm.", "The crystal's strongest bonds, judged by their lengths, formed layers before its relaxation, and now form a three-dimensional network.", "The ground state's moments on uranium are the spins alone, without the orbital moments that spin–orbit coupling brings. The real moments on uranium, and their order, may be quite different, and in many such metals they vanish.", "The pattern of the opposed spins is in doubt, since the order that was lowest in rougher runs seems to lack a change of structure by which the ground state gained.", "Spin–orbit coupling takes the ground state's density of states at the Fermi level from 0.24 to 0.00 per eV per atom."]}, "run_times": {"this_property": ["HSE06 single point with band energies, with its SCF unconverged, 2 runs (16 atoms, 40 k-points, bands at 7 k-points, spin-polarised): 1.8 to 2.5 min each on 32 vCPUs (AMD EPYC).", "PBEsol+U single point, 2 runs (16 atoms, 8 k-points, spin-polarised): 18 s to 3.4 min each on 4 vCPUs (AMD EPYC).", "PBEsol+U search for the lowest filling of the orbitals (16 atoms, 8 k-points, spin-polarised, light settings): 3.5 min on 4 vCPUs (AMD EPYC).", "HSE06 single point with band energies, 2 runs (16 atoms, 40 k-points, bands at 7 k-points, spin-polarised): 34 to 36 min each on 32 vCPUs (AMD EPYC).", "Together these used 40 vCPU-hours."]}}